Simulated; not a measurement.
{"title": "Electromigration: the electrons' wind on dissolved Pt as it jumps into a vacancy of Nb", "method": "Plane-wave PAW DFT, at 570 eV with a Fermi–Dirac smearing of 0.1 eV and no spin–orbit coupling, in a cell of 64 sites at the cold lattice. r²SCAN relaxed this named jump's ends, from shaken starts, and its path, by a nudged elastic band of five images, and searched its start and top for lower electronic states. Other routes through the crystal weren't searched here. On a spline through that band, and with no further relaxation, 11 images (half of them by symmetry) gave self-consistent Hamiltonians on 5×5×5 k-points, which the program projected on s, p and d orbitals on 2×2×2. The highest energy is that of a parabola through the top three. The wind is from our own script, and not from that program. It sets each Hamiltonian into the infinite crystal, solves for the scattered waves at the Fermi level (broadened by 0.06 eV) to all orders, fills them as a current would with one relaxation time for all, and sums their work on the atom and its yielding neighbours. Between images it interpolates the Hamiltonians by a cubic, and takes more points of that wherever the force peaks. PBEsol, RPBE and LAK take the same path, scaled to each one's own volume of the crystal, and start from the same spin state. This is a jump in the bulk, whereas atoms in a thin line mostly move along its boundaries and faces. LAK's energies aren't given.", "our tests": "From cells of 64 sites to ones of 108 or 125, r²SCAN's K changed by 1 to 11% for the own atoms of Al, Cu and Mo, by 9 µΩ·cm (over half of a value near zero) for Rh's, and by 40% for Ni in NiAl. From about 100 sites to twice as many, it changed by 7% for that jump and by 4% for one of Al in CuAl2. Twice as many images changed it by 2% or less for Mn in Cu and Nb in Al3Nb, by 3 and 12 µΩ·cm (17% and nearly all, of values near zero) for Ir in IrAl and Rh in RhSi, and by 6 to 48% for Co in Cu, Rh, Ir, W and Co2Si, whose electronic state seems to switch on the way. A band of 11 images changed it by at most 5% in five crooked jumps, and twice the broadening raised Mo's by 11%. On unrelaxed jumps in PBEsol, a rough second route through the program's own linear response gave the force at the top within about 15% in Cu and Al and 35% in Mo. The single relaxation time is untested, and matters most where electrons and holes nearly cancel.", "lab check": "This method missed its lab check. Against 14 firmly measured effective charges times resistivities, nearly all in noble or simple metals, the main method had the wrong sign in 1 (sodium, whose cold cell distorted), and erred by a factor of 1.7 on average, with a wrong sign counted as tenfold. Against 14 less certain ones it had the wrong sign in 4, and the factor was 3.3. In transition metals its sign was wrong in 3 of 4. Most measurements include the direct force, and laboratories differ severalfold. We found none for Ru, Mo, Rh, Ir, W or a compound.", "host": {"formula": "Nb", "structure": "bcc", "space group": "Im-3m (229)", "a, b and c in r²SCAN, Å": [3.304, 3.304, 3.304]}, "jump": {"sites": "from the Nb site to another", "length, Å": 2.86, "in units of a, b and c": [0.5, 0.5, 0.5]}, "result": {"about": "K is the current's work over the whole jump, divided by the jump's length, the charge e and the current density. It's negative where the atom is pushed along the electrons' flow, towards the anode, and K over the metal's resistivity is the wind's part of this jump's effective charge Z*. The field's direct force isn't in it. An element's measured Z* combines all the jumps that carry it through the crystal, and a solute's also has the flow of vacancies around it.", "the wind's coefficient K, in µΩ·cm, for a current along the jump": {"r²SCAN": 57, "PBEsol": 48, "RPBE": 55, "LAK": 70}, "K with the Fermi level 0.05 eV lower and higher, in r²SCAN": [55, 58], "direction": "As calculated, with the current along the jump, the wind pushes it against the electrons' flow in each method, and their range is 38% of their mean. K's real sign may be the opposite, since this method often had the wrong sign against the few, uncertain measurements in transition metals.", "the size of its mean force at 10 MA/cm², in r²SCAN, eV/µm": 0.057, "the highest energy over the start, with no current, eV": {"r²SCAN": 1.43, "PBEsol": 1.4, "RPBE": 1.24}, "rates": {"about": "The common logarithm of (kT/h) exp(−E/kT), per second, for this jump once the vacancy is there, with the highest energy as E. The prefactor is assumed, so it may be a power of ten or two off. In our tests, larger cells changed such barriers by up to 7%, or by up to about 2.5 powers of ten at 105 °C.", "105 °C": {"r²SCAN": -6.2, "PBEsol": -5.8, "RPBE": -3.6}, "400 °C": {"r²SCAN": 2.4, "PBEsol": 2.7, "RPBE": 3.9}}}, "along the path, in r²SCAN": {"the atom's progress along the jump at each image, Å": [-0.06, 0.17, 0.44, 0.78, 1.11, 1.43, 1.75, 2.09, 2.42, 2.69, 2.92], "energy at each image, eV": [0.0, 0.15, 0.55, 1.08, 1.38, 1.43, 1.38, 1.08, 0.55, 0.15, 0.0], "K in each stretch between images, µΩ·cm": [-75, -21, 82, 123, 109, 109, 124, 82, -20, -75], "its nearest atoms in r²SCAN, Å": {"at the start": ["1 Nb at 2.82", "3 Nb at 2.84", "3 Nb at 2.85", "2 Nb at 3.20", "1 Nb at 3.21", "2 Nb at 3.27", "1 Nb at 3.28"], "at the top": ["4 Nb at 2.77", "2 Nb at 2.78"]}, "the whole defect's resistivity, µΩ·cm per at.%": {"by our script, with Ziman's formula, along the jump": {"at the start": 7.36, "at the middle image": 9.56}, "at the start, as a mean over directions": {"by that formula": 7.25, "by the program's own solver, in r²SCAN": 7.23}}}, "series": ["The electrons' wind on dissolved Pt in conductors for wiring", "The electrons' wind on atoms that jump 2.86 Å into a vacancy of Nb"], "structures, in r²SCAN": {"crystal": {"primitive vectors, Å": [[-1.6522, 1.6522, 1.6522], [1.6522, -1.6522, 1.6522], [1.6522, 1.6522, -1.6522]], "atoms, Å": ["Nb 0 0 0"], "supercell, in primitive vectors": [[4, 0, 0], [0, 4, 0], [0, 0, 4]]}, "the jump's two sites, Å": [[0.0, 0.0, 0.0], [1.6522, 1.6522, 1.6522]], "the atom and its nearest at the start, from its first site": ["Pt -0.032 -0.033 -0.031", "Nb -1.662 -1.661 -1.662", "Nb 1.642 -1.656 -1.658", "Nb -1.658 -1.657 1.645", "Nb -1.656 1.64 -1.66", "Nb 1.621 -1.665 1.623", "Nb -1.665 1.621 1.621", "Nb 1.621 1.621 -1.668", "Nb 3.163 0.103 0.106", "Nb 0.101 3.166 0.103", "Nb 0.102 0.1 3.171", "Nb -0.008 -3.301 -0.011", "Nb -3.301 -0.011 -0.013", "Nb -0.013 -0.012 -3.306"], "the atom and its nearest at the top, from its first site": ["Pt 0.826 0.825 0.826", "Nb 1.62 -1.708 1.62", "Nb 0.032 3.359 0.032", "Nb 3.364 0.035 0.034", "Nb -1.712 1.617 1.619", "Nb 1.619 1.618 -1.714", "Nb 0.033 0.034 3.366", "Nb 1.601 -1.546 -1.547", "Nb 0.051 3.198 3.199", "Nb 3.2 0.053 3.2", "Nb -1.548 1.599 -1.548", "Nb -1.55 -1.549 1.602", "Nb 3.202 3.201 0.051", "Nb -1.588 -1.587 -1.581", "Nb 3.24 3.239 3.233", "Nb 0.023 -3.346 0.021", "Nb 1.629 4.998 1.631", "Nb 0.019 0.02 -3.347", "Nb 1.633 1.633 5", "Nb -3.35 0.02 0.018", "Nb 5.002 1.632 1.634"]}, "run_times": ["r²SCAN relaxation of the perfect crystal (1 atoms): 4 s on 8 vCPUs (AMD EPYC).", "r²SCAN relaxations and nudged elastic band in the DFT code (63 atoms): 7,309 s on 16 vCPUs (AMD EPYC 9755).", "r²SCAN single points along a jump, with their models in local orbitals, in the DFT code (63 atoms): 725 s on 16 vCPUs (AMD EPYC).", "PBEsol stresses of the perfect crystal, for its volume, in the DFT code (1 atoms): 7 s on 8 vCPUs (AMD EPYC).", "PBEsol single points along a jump, with their models in local orbitals, in the DFT code (63 atoms): 601 s on 16 vCPUs (AMD EPYC).", "RPBE stresses of the perfect crystal, for its volume, in the DFT code (1 atoms): 7 s on 8 vCPUs (AMD EPYC).", "RPBE single points along a jump, with their models in local orbitals, in the DFT code (63 atoms): 845 s on 16 vCPUs (Intel Xeon).", "LAK stresses of the perfect crystal, for its volume, in the DFT code (1 atoms): 10 s on 8 vCPUs (AMD EPYC).", "LAK single points along a jump, with their models in local orbitals, in the DFT code (63 atoms): 899 s on 16 vCPUs (AMD EPYC).", "r²SCAN residual resistivity in the DFT code (63 atoms): 108 s on 16 vCPUs (AMD EPYC)."]}